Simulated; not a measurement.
{"formula": "Sr8Ga2Ge", "space_group": "C2/m", "property": "orbital make-up of the electronic states", "method": {"name": "r²SCAN, with Löwdin's projections of the states", "program": "our DFT code", "known_error": "In our tests on 61 crystals, our DFT code and VASP agreed within 0.05 eV on a centre and 1 point on a share nine times in ten, but another choice of orbitals often changes a share by 10 to 60% of itself, and typically moves a centre by 0.1 eV, or by 0.3 for an early metal's d and 0.7 for a metal's p."}, "notes": ["Our DFT code projects the states on free atoms' orbitals, made orthogonal by Löwdin's method, and our own script averages over energy, so counts and shares are approximate.", "A shell's centre is the mean energy of the middle 80% of its filled states, over all its element's atoms, and its marks are the means around their 10% and 90% points. Its count includes its share of the bonds, so a formally empty shell has one too.", "Energies are from the Fermi level, and states are counted down to −17 eV. A shell may have gaps between its marks, so its centre is a mean and needn't be a level. Weight in a distant band can pull a mark far out, and the centre too.", "Densities of states are of both spins, and are converged to about 5%, except beside narrow peaks and in dips. Those at the Fermi level are averaged over about 0.1 eV, so beside a steep edge they take in its tail.", "The rest of the states lies in shells that aren't named, such as most elements' outer s, or in no orbital, as between the atoms. Most metals' empty p shells aren't projected on, so their neighbours' counts and shares take in part of that weight.", "The empty d shell of Sr is projected on for the shares, and not for the counts.", "The d shell of Sr is wide enough to take in part of the neighbours' states, so its weight at the Fermi level can be too high."], "caution": "The crystal's structure or ground state is in some doubt; see the notes after the results.", "structure": {"cell": {"a": 20.188, "b": 5.573, "c": 7.758, "beta": 107.32}, "sites": [["Sr", "4i", 0.0938, 0, 0.4339], ["Sr", "4i", 0.1656, 0, 0.9646], ["Sr", "4i", 0.2888, 0, 0.6797], ["Sr", "4i", 0.4668, 0, 0.2002], ["Ga", "4i", 0.3167, 0, 0.293], ["Ge", "2a", 0, 0, 0]], "relaxed_in": "r²SCAN", "starting_structure": "a calculated one from the Alexandria database"}, "values": {"filled_shells": {"Ga 4s": {"electrons_per_atom": 1.7, "centre_eV": -5.63, "lower_mark_eV": -5.9, "upper_mark_eV": -4.0}, "Ga 4p": {"electrons_per_atom": 3.7, "centre_eV": -0.95, "lower_mark_eV": -2.1, "upper_mark_eV": -0.4}, "Ge 4s": {"electrons_per_atom": 1.8, "centre_eV": -7.8, "lower_mark_eV": -7.9, "upper_mark_eV": -6.4}, "Ge 4p": {"electrons_per_atom": 4.2, "centre_eV": -1.51, "lower_mark_eV": -2.4, "upper_mark_eV": -0.7}}, "states_at_the_fermi_level_per_eV_per_atom": 0.39, "mean_states_per_eV_per_atom_in_ranges_from_the_fermi_level": {"−1.5 to 0 eV": 0.78, "−0.3 to 0 eV": 0.39, "0 to 0.3 eV": 0.33, "0 to 1.5 eV": 0.84}, "shares_at_the_fermi_level_percent": {"Sr 4d": 70, "Ga 4p": 11, "Ge 4p": 5, "Ga 4s": 1, "the rest": 13}, "states_at_the_fermi_level_per_eV_per_atom_of_its_element": {"Sr 4d": 0.37, "Ga 4s": 0.021, "Ga 4p": 0.23, "Ge 4s": 0.016, "Ge 4p": 0.2}}, "ground_state": {"method": "r²SCAN", "program": "our DFT code", "energy_above_hull_meV_per_atom": 50, "magnetic_order": "ferromagnetic"}, "notes_on_the_results": {"notes": ["Within 1.5 eV of the Fermi level the density of states, per eV and atom and averaged over about 0.1 eV, is highest (1.35) at −0.60 eV. It stays above half of that from −1.48 to −0.38 eV. Within 1.5 eV of the Fermi level it is lowest (0.30) at +0.20 eV.", "The remaining notes are on the crystal's structure and ground state.", "DFT often gives a metal weak moments that the real one lacks, so this one's may not be real."]}, "run_times": {"this_property": ["Our DFT code, r²SCAN single point with density of states, 2 runs (11 atoms, 245 k-points, 1,296-point k-mesh for the density of states, spin-polarised): 3.7 to 3.9 min each on 16 vCPUs (AMD EPYC).", "Of these, the runs added for the analysis of the shells (methods run: r²SCAN) used 62 vCPU-minutes.", "Of these, the runs added for the analysis of the Fermi level (methods run: r²SCAN) used 59 vCPU-minutes.", "A calculation may also rest on runs that weren't added for it."]}}